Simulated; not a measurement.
{"formula": "Ba3HfS5", "space_group": "I4/mcm", "property": "infrared spectrum", "method": {"name": "r²SCAN+rVV10, from the harmonic vibrations at Γ and the Born charges, with the response to a field in r²SCAN", "program": "dft", "known_error": "In our tests of r²SCAN on 200 measured infrared and Raman lines of 41 crystals, half of the frequencies were within 1.6% and nine in ten within 7%, soft ones worst, but no intensity was compared with a measurement."}, "notes": ["By symmetry, the optical modes are 3A1g + 2B1g + 4B2g + 6Eg, seen in Raman spectra alone; 5A2u + 8Eu, seen in infrared spectra alone; and 2A1u + 3A2g + 3B1u + B2u, seen in neither.", "Only a few kinds of bond are examined in naming a mode's motion, so it may also stretch others.", "The lines are at their harmonic, transverse frequencies, and a negative one is imaginary. Stability away from Γ wasn't calculated. Intensities are areas, averaged over directions and for a mole of the formula as it's written. A relative one has the largest as 100, and is null where symmetry forbids the line. Brackets give the direction of the field that is absorbed. Only the main shares of the kinetic energy are given.", "The values leave out spin–orbit coupling.", "The remaining notes are on the crystal's structure and ground state.", "The gap in r²SCAN+rVV10 is typically 20 to 30% too narrow, by our tests."], "structure": {"cell": {"a": 8.427, "c": 14.38}, "sites": [["Ba", "4a", 0, 0, 0.25], ["Ba", "8h", 0.1606, 0.6606, 0], ["Hf", "4b", 0, 0.5, 0.25], ["S", "4c", 0, 0, 0], ["S", "16l", 0.1554, 0.6554, 0.3507]], "relaxed_in": "r²SCAN+rVV10", "starting_structure": "a calculated one from the Alexandria database"}, "values": {"infrared_active_lines": 13, "strongest_line_cm-1": null, "as_calculated_for_the_unstable_structure": {"strongest_line_cm-1": 400, "its_intensity_km_per_mol": 771, "total_intensity_km_per_mol": 3158, "highest_polar_longitudinal_frequency_cm-1": 429, "lines": [{"frequency_cm-1": -23, "symmetry": "A2u (∥ c)", "relative_intensity": 21, "raman_active": false, "kinetic_energy": "Ba 70%, S 27%"}, {"frequency_cm-1": 35, "symmetry": "A2g", "relative_intensity": null, "raman_active": false, "kinetic_energy": "Ba 99%"}, {"frequency_cm-1": 51, "symmetry": "Eg", "relative_intensity": null, "raman_active": true, "kinetic_energy": "Hf 48%, Ba 38%", "motion": "shifts HfS₄ groups"}, {"frequency_cm-1": 67, "symmetry": "Eg", "relative_intensity": null, "raman_active": true, "kinetic_energy": "Ba 98%"}, {"frequency_cm-1": 67, "symmetry": "B1g", "relative_intensity": null, "raman_active": true, "kinetic_energy": "Ba 100%"}, {"frequency_cm-1": 71, "symmetry": "Eu (⊥ c)", "relative_intensity": 3, "raman_active": false, "kinetic_energy": "Ba 95%"}, {"frequency_cm-1": 76, "symmetry": "Eu (⊥ c)", "relative_intensity": 5, "raman_active": false, "kinetic_energy": "Ba 67%, S 19%"}, {"frequency_cm-1": 81, "symmetry": "A1u", "relative_intensity": null, "raman_active": false, "kinetic_energy": "S 100%"}, {"frequency_cm-1": 81, "symmetry": "B2g", "relative_intensity": null, "raman_active": true, "kinetic_energy": "Hf 51%, Ba 33%, S 16%", "motion": "shifts HfS₄ groups"}, {"frequency_cm-1": 85, "symmetry": "Eu (⊥ c)", "relative_intensity": 14, "raman_active": false, "kinetic_energy": "S 77%", "motion": "turns HfS₄ groups"}, {"frequency_cm-1": 90, "symmetry": "B1u", "relative_intensity": null, "raman_active": false, "kinetic_energy": "Ba 99%"}, {"frequency_cm-1": 93, "symmetry": "B2u", "relative_intensity": null, "raman_active": false, "kinetic_energy": "S 100%", "motion": "turns HfS₄ groups"}, {"frequency_cm-1": 98, "symmetry": "A2g", "relative_intensity": null, "raman_active": false, "kinetic_energy": "S 66%, Ba 34%", "motion": "turns HfS₄ groups"}, {"frequency_cm-1": 103, "symmetry": "A2u (∥ c)", "relative_intensity": 7, "raman_active": false, "kinetic_energy": "S 69%, Hf 19%"}, {"frequency_cm-1": 105, "symmetry": "A1g", "relative_intensity": null, "raman_active": true, "kinetic_energy": "Ba 100%"}, {"frequency_cm-1": 108, "symmetry": "Eg", "relative_intensity": null, "raman_active": true, "kinetic_energy": "Ba 50%, S 35%"}, {"frequency_cm-1": 111, "symmetry": "Eu (⊥ c)", "relative_intensity": 41, "raman_active": false, "kinetic_energy": "Ba 60%, S 31%"}, {"frequency_cm-1": 113, "symmetry": "A2g", "relative_intensity": null, "raman_active": false, "kinetic_energy": "Ba 66%, S 34%"}, {"frequency_cm-1": 118, "symmetry": "Eg", "relative_intensity": null, "raman_active": true, "kinetic_energy": "S 82%", "motion": "turns HfS₄ groups"}, {"frequency_cm-1": 125, "symmetry": "A2u (∥ c)", "relative_intensity": 45, "raman_active": false, "kinetic_energy": "Ba 48%, S 48%"}, {"frequency_cm-1": 135, "symmetry": "B1g", "relative_intensity": null, "raman_active": true, "kinetic_energy": "S 100%", "motion": "bends HfS₄ groups"}, {"frequency_cm-1": 139, "symmetry": "Eu (⊥ c)", "relative_intensity": 30, "raman_active": false, "kinetic_energy": "S 68%, Hf 28%", "motion": "bends HfS₄ groups"}, {"frequency_cm-1": 144, "symmetry": "B2g", "relative_intensity": null, "raman_active": true, "kinetic_energy": "Ba 66%, Hf 24%"}, {"frequency_cm-1": 148, "symmetry": "B1u", "relative_intensity": null, "raman_active": false, "kinetic_energy": "S 99%", "motion": "bends HfS₄ groups"}, {"frequency_cm-1": 156, "symmetry": "A2u (∥ c)", "relative_intensity": 0, "raman_active": false, "kinetic_energy": "S 53%, Hf 33%", "motion": "bends HfS₄ groups"}, {"frequency_cm-1": 164, "symmetry": "Eg", "relative_intensity": null, "raman_active": true, "kinetic_energy": "S 84%", "motion": "bends HfS₄ groups"}, {"frequency_cm-1": 177, "symmetry": "A1u", "relative_intensity": null, "raman_active": false, "kinetic_energy": "S 100%", "motion": "bends HfS₄ groups"}, {"frequency_cm-1": 184, "symmetry": "Eu (⊥ c)", "relative_intensity": 64, "raman_active": false, "kinetic_energy": "S 95%"}, {"frequency_cm-1": 189, "symmetry": "B2g", "relative_intensity": null, "raman_active": true, "kinetic_energy": "S 91%", "motion": "bends HfS₄ groups"}, {"frequency_cm-1": 194, "symmetry": "A1g", "relative_intensity": null, "raman_active": true, "kinetic_energy": "S 100%", "motion": "bends HfS₄ groups"}, {"frequency_cm-1": 211, "symmetry": "Eu (⊥ c)", "relative_intensity": 2, "raman_active": false, "kinetic_energy": "S 97%"}, {"frequency_cm-1": 394, "symmetry": "Eg", "relative_intensity": null, "raman_active": true, "kinetic_energy": "S 83%, Hf 17%", "motion": "stretches Hf–S antisymmetrically"}, {"frequency_cm-1": 398, "symmetry": "A2u (∥ c)", "relative_intensity": 76, "raman_active": false, "kinetic_energy": "S 83%, Hf 17%", "motion": "stretches Hf–S antisymmetrically"}, {"frequency_cm-1": 399, "symmetry": "B2g", "relative_intensity": null, "raman_active": true, "kinetic_energy": "S 84%, Hf 16%", "motion": "stretches Hf–S antisymmetrically"}, {"frequency_cm-1": 400, "symmetry": "Eu (⊥ c)", "relative_intensity": 100, "raman_active": false, "kinetic_energy": "S 86%", "motion": "stretches Hf–S antisymmetrically"}, {"frequency_cm-1": 420, "symmetry": "A1g", "relative_intensity": null, "raman_active": true, "kinetic_energy": "S 100%", "motion": "stretches Hf–S symmetrically"}, {"frequency_cm-1": 423, "symmetry": "B1u", "relative_intensity": null, "raman_active": false, "kinetic_energy": "S 100%", "motion": "stretches Hf–S symmetrically"}]}}, "ground_state": {"method": "r²SCAN+rVV10", "program": "dft", "energy_above_hull_meV_per_atom": 75, "magnetic_order": "none"}, "notes_on_the_results": {"notes": ["No line or strength counts as a value, since the structure is unstable.", "The Born charges, as means over directions and each element's atoms, are 2.73 for Ba, 2.92 for Hf and −2.22 for S. A line's dipole needn't follow from the mean Born charges, since their principal values run from −3.23 to −1.50 for S.", "An imaginary frequency means that in r²SCAN+rVV10 the crystal would distort along that vibration. Moving the atoms along the vibration at 23i cm⁻¹ would lower the space group to I4cm."]}, "run_times": {"this_property": ["r²SCAN+rVV10 finite-difference Γ-point phonons with their ground state (18 atoms, 32 k-points): 1.7 min on 16 vCPUs (Intel Xeon).", "r²SCAN DFPT permittivity and Born charges with their ground state (18 atoms, 32 k-points, further k-points of its own for the field's response): 18 s on 16 vCPUs (AMD EPYC).", "Together these used 32 vCPU-minutes."]}}